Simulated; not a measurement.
{"formula": "Rb2Y2ZrSe6", "space_group": "C2/m", "property": "Bader charges", "method": {"name": "r²SCAN+rVV10, with Bader's analysis of the density", "program": "our DFT code", "known_error": "In our tests on over 100 crystals, our DFT code's and VASP's mean charges of an element differed by 0.01 e in the median, and by about 0.3 e at most, in perchlorates, where our DFT code's match a calculation with all the electrons."}, "notes": ["A Bader charge is not an oxidation state: in a salt it's usually smaller, and in an alloy it also counts how the atoms share the space.", "Our own script averages the atoms' charges, and gives any maximum of the density on a bond between two like atoms of a non-metal or metalloid to those atoms.", "The remaining notes are on the crystal's structure and ground state.", "The gap in r²SCAN+rVV10 is typically 20 to 30% too narrow, by our tests."], "structure": {"cell": {"a": 7.038, "b": 12.133, "c": 8.403, "beta": 106.74}, "sites": [["Rb", "4g", 0, 0.1707, 0], ["Y", "4h", 0, 0.3331, 0.5], ["Zr", "2c", 0, 0, 0.5], ["Se", "4i", 0.2519, 0, 0.3076], ["Se", "8j", 0.2266, 0.1584, 0.6935]], "relaxed_in": "r²SCAN+rVV10", "starting_structure": "a calculated one from the Alexandria database"}, "values": {"mean_charges_e": {"Rb": 0.81, "Y": 1.96, "Zr": 2.1, "Se": -1.27}, "mean_basin_volumes_Å3": {"Rb": 28.9, "Y": 15.1, "Zr": 13.6, "Se": 38.1}}, "ground_state": {"method": "r²SCAN+rVV10", "program": "our DFT code", "energy_above_hull_meV_per_atom": 2, "magnetic_order": "none"}, "notes_on_the_results": {"notes": ["The basins leave out 4% of the cell, where the density is under 0.001 electrons per bohr³."]}, "run_times": {"this_property": ["Our DFT code, r²SCAN+rVV10 single point with Bader charges (11 atoms, 108 k-points): 16 s on 16 vCPUs (Intel Xeon)."]}}